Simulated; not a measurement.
{"formula": "HfAsSe", "space_group": "Immm", "property": "relaxed structure and formation energy", "method": {"name": "r²SCAN", "program": "dft", "known_error": "On compounds other than oxides and halides in our tests, it missed measured formation enthalpies by 0.06 eV per atom and volumes by 1.6% on average. Its competing phases and elements may have used any of our builds. Put on one zero, their energies agreed within 0.13 meV per atom in nine of ten, but about one magnetic run in fifty ended in another state."}, "notes": ["A learned potential took the relaxation's first steps, and DFT finished it. No distortion of lower symmetry was looked for, except any that an order of spins or orbitals brings, so the crystal may be unstable against one.", "The values with spin–orbit coupling rest on a further run, with no atom moved. All the others leave it out.", "The hull is built from a list of measured and predicted phases of these elements, in the same method. Most of those were relaxed by a learned potential and then loosely by DFT, which in a few left the potential's cell as it was.", "In our tests the cohesive energies of 22 transition metals missed by 0.4 eV per atom on average, and a compound carries its elements' errors in proportion.", "The states at the Fermi level are averaged over about 0.1 eV.", "Our list of phases has no other structure of this formula, so none was compared."], "values": {"formation_energy_eV_per_atom": -1.189, "energy_above_hull_meV_per_atom": 9, "cohesive_energy_eV_per_atom": 5.11, "band_gap_eV": 0.0, "states_at_fermi_level_per_eV_per_atom": 0.14, "unenhanced_sommerfeld_coefficient_mJ_per_K2_per_mol_of_atoms": 0.32, "density_g_per_cm3": 9.12, "volume_Å3_per_atom": 20.18, "magnetic_order": "none", "formation_energy_with_spin_orbit_eV_per_atom": -1.188, "band_gap_with_spin_orbit_eV": 0.0, "states_at_fermi_level_with_spin_orbit_per_eV_per_atom": 0.11, "dimensions_of_bonding": 3, "is_polar": false, "nearest_neighbours_Å": {"As–As": 2.47, "Hf–Se": 2.71}, "neighbours": {"Hf": "4 Se (2 at 2.71 and 2 at 2.79 Å), 4 As at 2.83 Å and 1 Hf at 3.34 Å", "As": "2 As at 2.47 and 2.73 Å and 4 Hf at 2.83 Å", "Se": "4 Hf (2 at 2.71 and 2 at 2.79 Å)"}, "lowest_mixture_of_other_formulas": [{"formula": "HfAs2", "space_group": "Pnma", "share_of_atoms": 0.5, "formation_energy_eV_per_atom": -0.842, "structure_is_from": "the Materials Project"}, {"formula": "HfSe2", "space_group": "P-3m1", "share_of_atoms": 0.5, "formation_energy_eV_per_atom": -1.554, "structure_is_from": "the Materials Project"}], "energy_above_that_mixture_meV_per_atom": 9}, "structure": {"cell": {"a": 3.657, "b": 5.206, "c": 12.719}, "sites": [["Hf", "4i", 0, 0, 0.3686], ["As", "4g", 0, 0.2376, 0], ["Se", "4j", 0.5, 0, 0.2113]], "relaxed_in": "r²SCAN", "before_relaxation": {"source": "a calculated one from the Alexandria database", "space_group": "Immm", "cell": {"a": 3.646, "b": 5.24, "c": 12.787}, "sites": [["Hf", "4i", 0, 0, 0.3681], ["As", "4g", 0, 0.2424, 0], ["Se", "4j", 0.5, 0, 0.2093]]}}, "notes_on_the_results": {"notes": ["Through its 4 As and 4 Se, Hf shares faces with 3 Hf, edges with 6 Hf, and corners with 2 Hf.", "The formation energy is relative to hcp Hf, black As (not its usual form) and trigonal Se.", "The relaxed crystal is itself among the listed phases, one from Alexandria.", "No lower state came from starting with parallel spins.", "It has no gap, as the valence and conduction bands overlap, by at least 0.36 eV.", "With spin–orbit coupling it has no gap, as the valence and conduction bands overlap by at least 0.35 eV. Without it there is none, as they overlap by at least 0.36 eV. The two overlaps come from different k-points, so a change in them needn't all be the coupling's."]}, "run_times": {"relaxation_and_ground_state": ["The learned potential PET-MAD, first guess at the structure, which DFT may not use (6 atoms): 10 s on 4 vCPUs (AMD EPYC).", "r²SCAN single point, 5 runs (6 atoms): from 10 s (320 k-points, light settings) to 14 s (768 k-points) on 4 vCPUs (AMD EPYC), summing to 61 s.", "r²SCAN relaxation (6 atoms, 320 k-points, 6 steps): 23 s on 4 vCPUs (AMD EPYC).", "r²SCAN single point with band energies, 2 runs (6 atoms, 432 k-points): 12 s (bands at 306 k-points) and 18 s (bands at 961 k-points) on 16 vCPUs (AMD EPYC).", "r²SCAN single point with band energies, 2 runs (6 atoms, 432 k-points): 10 s (bands at 42 k-points) and 10 s (bands at 17 k-points) on 4 vCPUs (AMD EPYC).", "r²SCAN single point with density of states (6 atoms, 243 k-points, 1,944-point k-mesh for the density of states): 8 s on 16 vCPUs (AMD EPYC).", "r²SCAN+SOC single point with density of states (6 atoms, 243 k-points, 1,944-point k-mesh for the density of states): 30 s on 16 vCPUs (AMD EPYC).", "r²SCAN+SOC single point with band energies (6 atoms, 243 k-points, bands at 12 k-points): 11 s on 16 vCPUs (AMD EPYC).", "Together these used 29 vCPU-minutes."]}}